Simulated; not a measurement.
{"formula": "Mg3NiRu2Sn3", "space_group": "P-62m", "property": "band gap", "method": {"name": "HSE06, without phonons or spin–orbit coupling", "program": "dft", "known_error": "In our tests HSE06 closed several narrow gaps, of up to 0.3 eV, and an optical one of 0.75 eV. A zero can also be false where the real crystal has a lower symmetry."}, "values": {"band_gap_eV": 0.0, "band_gap_with_spin_orbit_eV": null}, "structure": {"cell": {"a": 7.36, "c": 3.286}, "sites": [["Mg", "3f", 0.265, 0, 0], ["Ni", "1b", 0, 0, 0.5], ["Ru", "2c", "1/3", "2/3", 0], ["Sn", "3g", 0.6225, 0, 0.5]], "relaxed_in": "r²SCAN", "starting_structure": "a calculated one from the Alexandria database"}, "ground_state": {"method": "r²SCAN", "program": "dft", "energy_above_hull_meV_per_atom": 97, "band_gap_eV": 0.0, "band_gap_with_spin_orbit_eV": 0.0, "magnetic_order": "none"}, "notes_on_the_results": {"notes": ["HSE06 with spin–orbit coupling wasn't run, since so plain a metal would have no gap with it either."]}, "run_times": {"this_property": ["HSE06 single point with band energies (9 atoms, 128 k-points, bands at 5 k-points): 43 s on 16 vCPUs (AMD EPYC)."]}}